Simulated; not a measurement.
{"formula": "Ag2Te3S", "space_group": "Cc", "property": "relaxed structure and formation energy", "method": {"name": "r²SCAN+rVV10", "program": "dft", "known_error": "On compounds with a large volume per atom in our tests, it missed measured formation enthalpies by 0.06 eV per atom and volumes by 1.7% on average. Its competing phases and elements may have used one too. Put on one zero, their energies agreed within 0.13 meV per atom in nine of ten, but about one magnetic run in fifty ended in another state."}, "notes": ["A learned potential took the relaxation's first steps, and DFT finished it. No distortion of lower symmetry was looked for, except any that an order of spins or orbitals brings, so the crystal may be unstable against one.", "The values with spin–orbit coupling rest on a further run, with no atom moved. All the others leave it out.", "The hull is built from a list of measured and predicted phases of these elements, in the same method. Most of those were relaxed by a learned potential and then loosely by DFT, which in a few left the potential's cell as it was.", "In our tests the cohesive energies of 22 transition metals missed by 0.4 eV per atom on average, and a compound carries its elements' errors in proportion.", "A label such as Ag1 counts that element's sites, in the structure's order.", "The formation energy is relative to fcc Ag, trigonal Te and orthorhombic S₈.", "Our list of phases has no other structure of this formula, so none was compared.", "r²SCAN+rVV10 puts Cu's and Ag's filled d levels too high, so such a compound's gap is typically 0.6 to 1.1 eV too narrow, and can close."], "caution": "Some of these results are doubtful; see the notes after them.", "structure": {"cell": {"a": 7.32, "b": 12.256, "c": 8.227, "beta": 122.02}, "sites": [["Ag", "4a", 0, 0.0078, 0], ["Ag", "4a", -0.0483, 0.34, 0.4839], ["Te", "4a", 0.4309, 0.3541, 0.2042], ["Te", "4a", 0.4284, 0.3169, 0.723], ["Te", "4a", 0.4632, 0.1508, 0.4978], ["S", "4a", 0.4258, 0.0025, 0.1638]], "relaxed_in": "r²SCAN+rVV10", "before_relaxation": {"source": "a calculated one from the Open Quantum Materials Database", "space_group": "Cc", "cell": {"a": 7.497, "b": 12.433, "c": 8.473, "beta": 116.11}, "sites": [["Ag", "4a", 0, 0.0287, 0], ["Ag", "4a", 0.0158, 0.3127, 0.5397], ["Te", "4a", 0.3895, 0.372, 0.1732], ["Te", "4a", 0.4358, 0.3, 0.7225], ["Te", "4a", 0.4666, 0.1351, 0.5049], ["S", "4a", 0.3871, 0.0216, 0.1279]]}}, "values": {"formation_energy_eV_per_atom": -0.005, "energy_above_hull_meV_per_atom": 50, "cohesive_energy_eV_per_atom": 2.83, "band_gap_eV": 0.06, "gap_is_direct": false, "least_direct_gap_eV": 0.25, "density_g_per_cm3": 6.69, "volume_Å3_per_atom": 26.08, "magnetic_order": "none", "formation_energy_with_spin_orbit_eV_per_atom": 0.0, "band_gap_with_spin_orbit_eV": 0.0, "dimensions_of_bonding": 3, "is_polar": true, "nearest_neighbours_Å": {"Te–S": 2.42, "Ag–S": 2.5, "Ag–Te": 2.74}, "neighbours": {"Ag1": "1 S at 2.66 Å and 4 Te at 2.74 to 3.11 Å [AgSTe₄ square pyramid]", "Ag2": "2 S at 2.50 and 3.23 Å and 4 Te at 2.82 to 3.25 Å [AgS₂Te₄ octahedron, uneven bonds, angles 81 to 102°; 1 more Te at 3.81 Å]", "Te1": "4 Ag at 2.74 to 3.25 Å and 1 Te at 2.91 Å", "Te2": "4 Ag at 2.82 to 3.11 Å and 2 Te at 2.85 and 3.35 Å", "Te3": "1 S at 2.42 Å and 4 Te (2 at 2.85 to 2.91 and 2 at 3.35 to 3.39 Å)", "S": "1 Te at 2.42 Å and 3 Ag (1 at 2.50, 1 at 2.66 and 1 at 3.23 Å)"}, "shortest_distances_of_other_pairs_Å": {"Ag–Ag": 3.86}, "lowest_mixture_of_other_formulas": [{"formula": "Ag2Te", "space_group": "P2_1/c", "share_of_atoms": 0.333, "formation_energy_eV_per_atom": -0.081, "structure_is_from": "the Materials Project"}, {"formula": "Ag2TeS3", "space_group": "Cc", "share_of_atoms": 0.333, "formation_energy_eV_per_atom": -0.085, "structure_is_from": "the Materials Project"}, {"formula": "Te", "share_of_atoms": 0.333}], "energy_above_that_mixture_meV_per_atom": 50}, "notes_on_the_results": {"notes": ["With a gap as narrow as this crystal's, r²SCAN+rVV10 can put the wrong valley lowest, as it does in Ge.", "The crystal's relaxation moved far from the starting structure.", "No moments survive from a start with parallel spins.", "The band gap is indirect, from the zone-boundary point k = (0, 1, 0) to a point near k = (0.56, 0, −0.65). The least direct gap lies at the zone-boundary point k = (0, 1, 0). Here k is in the reciprocal axes of the conventional cell.", "With spin–orbit coupling it has no gap, as the valence and conduction bands touch."]}, "run_times": {"relaxation_and_ground_state": ["The learned potential PET-MAD, first guess at the structure, which DFT may not use (12 atoms): 16 s on 4 vCPUs (AMD EPYC).", "r²SCAN+rVV10 single point, 4 runs (12 atoms, 36 k-points): from 11 s (light settings) to 29 s (spin-polarised) on 4 vCPUs (AMD EPYC), summing to 80 s.", "r²SCAN+rVV10 single point, 2 runs (12 atoms): 13 s (135 k-points) and 19 s (192 k-points) on 16 vCPUs (AMD EPYC).", "r²SCAN+rVV10 relaxation, 2 runs (12 atoms, 63 k-points): 13 s (4 steps) and 35 s (13 steps) on 16 vCPUs (AMD EPYC).", "r²SCAN+rVV10 single point with band energies, 3 runs (12 atoms, 84 k-points): from 17 s (bands at 20 k-points) to 31 s (bands at 131 k-points) on 16 vCPUs (AMD EPYC), summing to 71 s.", "r²SCAN+rVV10+SOC single point with band energies (12 atoms, 36 k-points, bands at 12 k-points): 28 s on 16 vCPUs (AMD EPYC).", "Together these used 54 vCPU-minutes."]}}